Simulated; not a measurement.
{"formula": "Y2Au3Ga5", "space_group": "Cmc2_1", "property": "plasma frequency and Fermi velocity", "method": {"name": "r²SCAN", "program": "The DFT code and BoltzTraP2 26.3.1", "known_error": "In our tests on 28 metals, its plasma frequencies missed the measured ones by 13% in the median and were mostly too high, most of all in the magnets Fe and FeSn, at 1.7 and 2.6 times the measured."}, "notes": ["BoltzTraP2 interpolated the bands from 1840 irreducible k-points. The sums over the Fermi surface are at 300 K, without spin–orbit coupling. The plasma frequency is Drude's, unscreened. All electrons are taken to have one mean free path λ, which isn't calculated. Correlations that make electrons heavier are left out."], "values": {"plasma_frequency_eV": 3.55, "rms_fermi_velocity_1e5_m_per_s": 5.72, "resistivity_times_mean_free_path_1e-16_ohm_m2": 24.2, "lowest_plasma_frequency_eV": 2.26, "highest_plasma_frequency_eV": 4.8, "resistivity_times_mean_free_path_along_best_axis_1e-16_ohm_m2": 13.1, "resistivity_times_mean_free_path_along_worst_axis_1e-16_ohm_m2": 63.9}, "structure": {"cell": {"a": 4.358, "b": 24.88, "c": 6.997}, "sites": [["Y", "4a", 0, 0.0173, 0], ["Y", "4a", 0, 0.3251, 0.0084], ["Au", "4a", 0, 0.1073, 0.7298], ["Au", "4a", 0, 0.2779, 0.5185], ["Au", "4a", 0, 0.4476, 0.785], ["Ga", "4a", 0, 0.1043, 0.3437], ["Ga", "4a", 0, 0.2065, 0.2225], ["Ga", "4a", 0, 0.2076, 0.8124], ["Ga", "4a", 0, 0.3826, 0.4815], ["Ga", "4a", 0, 0.4499, 0.1746]], "relaxed_in": "r²SCAN", "starting_structure": "a calculated one from the Alexandria database"}, "ground_state": {"method": "r²SCAN", "program": "dft", "energy_above_hull_meV_per_atom": 0, "magnetic_order": "none"}, "notes_on_the_results": {"notes": ["The plasma frequency is 4.80 eV along a, 3.09 along c and 2.26 along b, with a root mean square of 3.55. On their own k-mesh, these sums have 0.28 states per eV and atom at the Fermi level.", "The resistivity times λ is 13.1 × 10⁻¹⁶ Ω m² along a, 31.2 along c and 63.9 along b, with a harmonic mean of 24.2."]}, "run_times": {"this_property": ["r²SCAN single point with band energies, 10 runs (20 atoms, 120 k-points): from 27 s (bands at 108 k-points) to 4.7 min (bands at 920 k-points) on 16 vCPUs, summing to 22 min.", "BoltzTraP2, band interpolation and Boltzmann transport, 5 runs (20 atoms, 7 bands): from 3 s (62 irreducible k-points) to 17 s (1,840 irreducible k-points) on 4 vCPUs (Intel Xeon), summing to 34 s.", "Together these used 6.0 vCPU-hours."]}}